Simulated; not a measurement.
{"formula": "K2CaSi4O10", "space_group": "P-1", "property": "effective masses", "method": {"name": "r²SCAN without spin–orbit coupling or phonons, as the bare bands' conductivity masses, averaged over each edge's carriers at 300 K", "program": "The DFT code and BoltzTraP2 26.3.1", "known_error": "We have no test on bands as narrow as its holes', whose masses depend strongly on the functional, and whose real carriers often hop as small polarons, while in our tests the electrons' masses of 12 semiconductors were 8% off HSE06's."}, "notes": ["A carrier's mass is the harmonic mean over directions.", "The distance to the next band is the least at one k-point, among the states within 0.1 eV of the edge.", "A density-of-states mass gives the effective density of states at 300 K, and can lie under the conductivity mass where a band isn't parabolic.", "Values are capped at 50 mₑ. A heavier mass is only rough, and the interpolation's noise can make it far too light.", "Coordinates of k are in the reciprocal axes of the conventional cell.", "The remaining notes are on the crystal's structure and ground state.", "The gap in r²SCAN is typically 20 to 30% too narrow, by our tests."], "structure": {"cell": {"a": 7.094, "b": 8.455, "c": 10.266, "alpha": 104.63, "beta": 100.65, "gamma": 113.55}, "sites": [["K", "2i", 0.1567, 0.3191, 0.4991], ["K", "2i", 0.2087, 0.6893, 0.9254], ["Ca", "2i", 0.2562, 0.2073, 0.0922], ["Si", "2i", 0.1204, 0.8798, 0.2403], ["Si", "2i", 0.281, 0.6146, 0.3106], ["Si", "2i", 0.3129, 0.1419, 0.751], ["Si", "2i", 0.4106, 0.8159, 0.6383], ["O", "2i", 0.0728, 0.1302, 0.6902], ["O", "2i", 0.0806, 0.9104, 0.093], ["O", "2i", 0.1359, 0.6863, 0.2192], ["O", "2i", 0.1782, 0.3975, 0.2421], ["O", "2i", 0.2722, 0.6729, 0.4733], ["O", "2i", 0.2776, 0.9332, 0.6716], ["O", "2i", 0.3466, 0.0467, 0.361], ["O", "2i", 0.4039, 0.2124, 0.9178], ["O", "2i", 0.4215, 0.7065, 0.7408], ["O", "2i", 0.4658, 0.2776, 0.682]], "relaxed_in": "r²SCAN", "starting_structure": "a calculated one from the Open Quantum Materials Database"}, "values": {"electron_mass_mₑ": 0.53, "electron_masses_by_direction_mₑ": {"at 13° from the normal to the ac plane": 0.5, "at 18° from a": 0.53, "at 18° from the normal to the ab plane": 0.57}, "electron_density_of_states_mass_mₑ": 0.53, "effective_density_of_conduction_states_at_300_K_per_cm3": 9.6e+18, "conduction_bottom_at": "Γ", "distance_to_the_next_conduction_band_eV": 1.48, "hole_mass_mₑ": 17, "hole_masses_by_direction_mₑ": {"at 22° from [011]": 8.7, "at 11° from [01−1]": 17, "at 2° from the normal to the bc plane": "over 50"}, "hole_density_of_states_mass_mₑ": 13, "effective_density_of_valence_states_at_300_K_per_cm3": 1.2e+21, "valence_top_at": "near k = (0.26, −0.48, 0.58)", "distance_to_the_next_valence_band_eV": 0.01}, "ground_state": {"method": "r²SCAN", "program": "dft", "energy_above_hull_meV_per_atom": 0, "magnetic_order": "none"}, "notes_on_the_results": {"notes": ["Holes, whose edge lies at a point near k = (0.26, −0.48, 0.58): 8.66 mₑ at 22° from [011], 17.2 at 11° from [01−1] and 130 at 2° from the normal to the bc plane, with a harmonic mean of 16.6. Their density-of-states mass, with all bands and valleys, is 13.2 mₑ. At the edge's own wavevector, the next band lies 0.11 eV lower. Among the states within 0.1 eV of the edge, that vertical distance falls to about 0.01 eV."]}, "run_times": {"this_property": ["r²SCAN single point with band energies, 6 runs (34 atoms, 24 k-points): from 12 s (bands at 1 k-point) to 2.6 min (bands at 320 k-points) on 16 vCPUs (Intel Xeon), summing to 6.6 min.", "BoltzTraP2, band interpolation and Boltzmann transport (34 atoms, 9 bands, 584 irreducible k-points): 7 s on 4 vCPUs (Intel Xeon).", "Together these used 1.8 vCPU-hours."]}}